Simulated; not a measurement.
{"formula": "TlBS2", "space_group": "R-3m", "property": "electronic permittivity and Born charges", "method": {"name": "HSE06 perturbation theory, with the ions held, on the structure from r²SCAN", "program": "dft", "known_error": "In our tests of HSE06 on 19 crystals without moments, the electronic permittivity was typically 2% from the measured one, and at worst 35% too low."}, "notes": ["The indices and the reflectance, at normal incidence, hold well below the gap and above the vibrations, and the polarisability is by Clausius and Mossotti's relation. A single permittivity is a mean over directions, and the single index and the reflectance follow from the mean electronic permittivity. The principal indices are listed lowest first, and the birefringence is their spread.", "Tensors have x along a and y in the plane of a and b, and a Born tensor is that of the atom at its site's listed position, with a row for each direction of the field. An element's sites are numbered in the structure's order.", "The structure's stability wasn't tested in HSE06.", "The values leave out spin–orbit coupling.", "The remaining notes are on the crystal's structure and ground state.", "The gap in r²SCAN is typically 20 to 30% too narrow, by our tests."], "caution": "Some of these results are doubtful; see the notes after them.", "structure": {"cell": {"a": 10.01, "c": 17.75}, "sites": [["Tl", "18h", 0.1338, 0.8662, 0.0919], ["B", "18h", 0.1022, 0.8978, 0.2959], ["S", "18h", 0.1062, 0.8938, 0.7375], ["S", "18h", 0.1256, 0.8744, 0.4056]], "relaxed_in": "r²SCAN", "starting_structure": "a measured one from the Crystallography Open Database"}, "values": {"electronic_permittivity": 6.35, "refractive_index": 2.52, "principal_refractive_indices": [2.425, 2.565, 2.565], "birefringence": 0.14, "reflectance_below_the_gap": 0.186, "electronic_polarisability_Å3_per_formula_unit": 13.1, "electronic_permittivity_tensor": [[6.58, 0, 0], [0, 6.58, 0], [0, 0, 5.88]], "born_charges_e": [{"site": "Tl", "mean": 2.07, "tensor": [[2.07, 0.13, -0.56], [0.13, 2.22, 0.32], [-0.5, 0.29, 1.91]]}, {"site": "B", "mean": 1.63, "tensor": [[1.8, -0.14, 0.63], [-0.14, 1.64, -0.37], [0.34, -0.2, 1.46]]}, {"site": "S1", "mean": -1.81, "tensor": [[-1.69, -0.46, 0.05], [-0.46, -2.22, -0.03], [0.05, -0.03, -1.51]]}, {"site": "S2", "mean": -1.89, "tensor": [[-1.71, -0.34, -0.4], [-0.34, -2.1, 0.23], [-0.21, 0.12, -1.86]]}]}, "ground_state": {"method": "r²SCAN", "program": "dft", "energy_above_hull_meV_per_atom": 0, "magnetic_order": "none"}, "notes_on_the_results": {"notes": ["Those differ slightly, which adds to the error of any difference between the runs, and can by itself fail a check.", "The field's first k-mesh was too coarse, so HSE06's response is from a finer one."]}, "run_times": {"this_property": ["HSE06 single point (24 atoms, 9 k-points): 16 s on 16 vCPUs (AMD EPYC).", "HSE06 DFPT permittivity and Born charges with their ground state (24 atoms, 9 k-points): 4.1 min on 32 vCPUs (AMD EPYC).", "r²SCAN DFPT permittivity and Born charges with their ground state (24 atoms, 9 k-points): 31 s on 16 vCPUs (AMD EPYC).", "r²SCAN DFPT permittivity and Born charges with their ground state (24 atoms, 50 k-points, further k-points of its own for the field's response): 25 s on 16 vCPUs (AMD EPYC).", "HSE06 DFPT permittivity and Born charges with their ground state (24 atoms, 50 k-points, further k-points of its own for the field's response): 2.8 min on 32 vCPUs (AMD EPYC).", "Together these used 4.0 vCPU-hours."]}}